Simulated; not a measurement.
{"formula": "SiBr3", "space_group": "C2/m", "property": "relaxed structure and formation energy", "method": {"name": "r²SCAN+rVV10", "program": "dft", "known_error": "On crystals of molecules or chains in our tests, it missed measured formation enthalpies by 0.07 eV per atom and volumes by 3% on average. Its competing phases and elements may have used any of our builds. Put on one zero, their energies agreed within 0.13 meV per atom in nine of ten, but about one magnetic run in fifty ended in another state."}, "notes": ["A learned potential took the relaxation's first steps, and DFT finished it. No distortion of lower symmetry was looked for, except any that an order of spins or orbitals brings, so the crystal may be unstable against one.", "The hull is built from a list of measured and predicted phases of these elements, in the same method. Most of those were relaxed by a learned potential and then loosely by DFT, which in a few left the potential's cell as it was.", "The cohesive energy is relative to free atoms, and not to free molecules.", "A label such as Br1 counts that element's sites, in the structure's order.", "Another structure of this formula may hold other molecules, as an isomer does, and then isn't a form of the same compound.", "In a crystal of molecules, the gap in r²SCAN+rVV10 was typically 35 to 45% narrower than by G₀W₀ in our tests."], "caution": "Some of these results are doubtful; see the notes after them.", "values": {"formation_energy_eV_per_atom": -0.827, "energy_above_hull_meV_per_atom": 5, "cohesive_energy_eV_per_atom": 3.14, "band_gap_eV": 4.46, "gap_is_direct": false, "least_direct_gap_eV": 4.54, "density_g_per_cm3": 3.36, "volume_Å3_per_atom": 33.05, "magnetic_order": "none", "dimensions_of_bonding": 0, "is_polar": false, "nearest_neighbours_Å": {"Si–Br": 2.2}, "neighbours": {"Si": "3 Br at 2.20 Å and 1 Si at 2.33 Å [SiBr₃, with angles of 111°]", "Br1": "1 Si at 2.20 Å", "Br2": "1 Si at 2.20 Å"}, "lowest_mixture_of_other_formulas": [{"formula": "SiBr4", "space_group": "Pa-3", "share_of_atoms": 0.938, "formation_energy_eV_per_atom": -0.888, "structure_is_from": "the Materials Project"}, {"formula": "Si", "share_of_atoms": 0.062}], "energy_above_that_mixture_meV_per_atom": 5}, "measured": ["Measured at 173 K: a = 6.633 Å, b = 11.438 Å, c = 7.507 Å and β = 108.49° (Berger et al., Acta Crystallographica C, 2014; COD 2019711). The relaxed volume is 2.1% smaller. In the measured cell, the relaxed fractional coordinates put every atom within 0.06 Å of its measured place.", "Measured: volume 33.76 Å³/atom (173 K, diffraction)."], "structure": {"cell": {"a": 6.578, "b": 11.38, "c": 7.425, "beta": 107.92}, "sites": [["Si", "4i", 0.0494, 0, 0.1644], ["Br", "4i", 0.2435, 0, 0.7506], ["Br", "8j", 0.24, 0.1593, 0.2691]], "relaxed_in": "r²SCAN+rVV10", "before_relaxation": {"source": "a measured one from the Crystallography Open Database", "space_group": "C2/m", "cell": {"a": 6.633, "b": 11.438, "c": 7.507, "beta": 108.49}, "sites": [["Si", "4i", 0.0477, 0, 0.1622], ["Br", "4i", 0.2416, 0, 0.7572], ["Br", "8j", 0.2354, 0.1562, 0.2701]]}}, "notes_on_the_results": {"notes": ["The strongest bonds, judged by their lengths, form separate Si₂Br₆ groups, and the shortest contact between those is Br–Br at 3.88 Å.", "The formation energy is relative to diamond Si and solid Br₂.", "Another structure of this formula, one built by analogy with a form of SiI₃, in space group R-3, is level with the crystal, and has nearly the same volume.", "No moments survive from a start with parallel spins.", "The band gap is indirect, from a point near k = (0.31, 0, 0.35) to a point near k = (0.64, 0, −0.06). The least direct gap lies at the zone-boundary point k = (0, 0, 0.5). Here k is in the reciprocal axes of the conventional cell."]}, "run_times": {"relaxation_and_ground_state": ["r²SCAN+rVV10 single point (8 atoms, 32 k-points, spin-polarised): 9 s on 4 vCPUs (AMD EPYC).", "r²SCAN+rVV10 relaxation (8 atoms, 32 k-points, 8 steps): 10 s on 4 vCPUs (AMD EPYC).", "r²SCAN+rVV10 relaxation (8 atoms, 180 k-points, 2 steps): 9 s on 16 vCPUs (AMD EPYC).", "r²SCAN+rVV10 single point with band energies (8 atoms, 36 k-points, bands at 85 k-points): 8 s on 16 vCPUs (AMD EPYC).", "r²SCAN+rVV10 single point with band energies, 2 runs (8 atoms, 36 k-points): 5 s (bands at 11 k-points) and 7 s (bands at 52 k-points) on 4 vCPUs (AMD EPYC).", "Together these used 6.6 vCPU-minutes."]}}